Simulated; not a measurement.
{"formula": "Y2Ru12Si7", "space_group": "P-6", "property": "optical response and colour of a metal", "method": {"name": "r²SCAN", "program": "dft", "known_error": "In our tests on 21 metals, its reflectance near 633 nm missed the measured one by 4 percentage points in the median, but by 19 to 28 in copper, TiN and AuAl₂, and in an earlier test by 38 in VN."}, "notes": ["The spectrum is that of independent particles, without local fields or spin–orbit coupling. The free electrons' damping isn't calculated, but taken as 0.1 eV. The transitions between bands are smeared by 0.1 eV, and their lifetimes, which would smooth peaks and dips, are left out.", "A reflectance is a flat surface's at normal incidence, and the colour is that of its mirror reflection in daylight. They and ε are means over polarisations. The film is free-standing and has that mean ε, and the sunlight is AM1.5G. The sphere is far smaller than the wavelength, and a value for a range is a mean over photon energy.", "The lowest plasmon is taken as the first energy at which ε₁ rises through zero with an ε₂ under 2, or under 5 if that zero is sharp. The strongest peak of energy loss can lie far higher. Over 8 eV ε₁ often grazes zero, so the plasmon can be many eV wide, and another zero could have counted. Its energy hasn't been tested against measurement."], "values": {"unscreened_plasma_energy_of_free_electrons_eV": 2.01, "least_unscreened_plasma_energy_over_polarisations_eV": 1.25, "polarisation_of_plasmon_and_onset": "along c", "lowest_plasmon_eV": 20.74, "interband_onset_eV": null, "reflectance_percent": {"450 nm": 53, "550 nm": 56, "633 nm": 56, "650 nm": 56}, "permittivity_at_633_nm": {"ε1": 1.2, "ε2": 25}, "interband_ε2": {"0.5 eV": 104, "0.75 eV": 59, "1 eV": 45, "1.25 eV": 33, "1.5 eV": 25, "2 eV": 25, "3 eV": 15, "5 eV": 8.4}, "colour_CIELAB": {"L*": 80, "a*": -1, "b*": 2, "C*": 3}, "sunlight_absorbed_by_an_opaque_piece_percent": 40, "daylight_through_a_10_nm_film_percent": 20, "width_of_hyperbolic_range_eV": 0.0, "absorption_of_a_small_sphere_in_water_um2_per_um3": {"400 to 700 nm": 14, "700 to 1350 nm": 4.9}, "mean_interband_ε2_from_800_to_2500_nm": 49}, "structure": {"cell": {"a": 9.531, "c": 3.929}, "sites": [["Y", "1a", 0, 0, 0], ["Y", "1d", "1/3", "2/3", 0.5], ["Ru", "3j", 0.0966, 0.3901, 0], ["Ru", "3j", 0.3907, 0.2091, 0], ["Ru", "3k", 0.0498, 0.7644, 0.5], ["Ru", "3k", 0.5566, 0.1257, 0.5], ["Si", "1e", "2/3", "1/3", 0], ["Si", "3j", 0.0721, 0.6245, 0], ["Si", "3k", 0.2699, 0.0423, 0.5]], "relaxed_in": "r²SCAN", "starting_structure": "a calculated one from the Alexandria database"}, "ground_state": {"method": "r²SCAN", "program": "dft", "energy_above_hull_meV_per_atom": 40, "magnetic_order": "none"}, "notes_on_the_results": {"notes": ["The free electrons' plasma energy is 2.01 eV (1.3 across c and 3.0 along c). The plasmon is given for light polarised along c, where the crystal conducts best. That polarisation's ε₁ first rises through zero at 1.59 eV, but with an ε₂ of 22 that is too damped to count as a plasmon. The lowest zero that is sharp, or has little loss, is the plasmon at 20.74 eV.", "For light polarised along c, the ε₂ of the transitions between bands is already over 1 at 0.3 eV, the lowest energy that is looked at, so no onset is given. A clear window, in which it stays under 1 just above the plasmon, is looked for only where the plasmon lies under 5 eV.", "At 633 nm, depending on the polarisation, it reflects 58% across c and 52% along c, a contrast of 5 points by the unrounded values.", "The absorption of a small sphere of it in water has no strong, clear peak between 0.5 and 5 eV, but rises to 54 μm² per μm³ by 5 eV. The sphere's plasmon needs ε₁ near −3.5 and a small ε₂.", "From 2.42 eV to 3.01 eV, ε₁ is negative for one polarisation and positive for another, and that is the widest of several such stretches. But to count as hyperbolic it has to be larger in size than ε₂ in both, and no such range is 0.05 eV wide. Within that stretch it comes nearest at 2.52 eV, where ε is −3.7 + 20i across c and 0.77 + 17i along c."]}, "run_times": {"this_property": ["r²SCAN single point with independent-particle optics (21 atoms, 275 k-points, 289 bands, k·p interpolation between the k-points): 1.9 min on 16 vCPUs (Intel Xeon)."]}}